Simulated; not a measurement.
{"formula": "BaZr(BO3)2", "space_group": "R-3", "property": "infrared spectrum", "method": {"name": "r²SCAN, from the harmonic vibrations at Γ and the Born charges", "program": "dft", "known_error": "In our tests of r²SCAN on 200 measured infrared and Raman lines of 41 crystals, half of the frequencies were within 1.6% and nine in ten within 7%, soft ones worst, but no intensity was compared with a measurement."}, "notes": ["By symmetry, the optical modes are 4Ag + 4Eg, seen in Raman spectra alone; and 5Au + 5Eu, seen in infrared spectra alone.", "Only a few kinds of bond are examined in naming a mode's motion, so it may also stretch others.", "The lines are at their harmonic, transverse frequencies. Stability away from Γ wasn't calculated. Intensities are areas, averaged over directions and for a mole of the formula as it's written. A relative one has the largest as 100, and is null where symmetry forbids the line. Brackets give the direction of the field that is absorbed. Only the main shares of the kinetic energy are given.", "The remaining notes are on the crystal's structure and ground state.", "The gap in r²SCAN is typically 20 to 30% too narrow, by our tests."], "structure": {"cell": {"a": 5.182, "c": 16.957}, "sites": [["Ba", "3a", 0, 0, 0], ["Zr", "3b", 0, 0, 0.5], ["B", "6c", 0, 0, 0.2384], ["O", "18f", 0.0345, 0.4619, 0.9066]], "relaxed_in": "r²SCAN", "starting_structure": "a calculated one from the Alexandria database"}, "values": {"infrared_active_lines": 10, "strongest_line_cm-1": 1232, "its_intensity_km_per_mol": 7323, "total_intensity_km_per_mol": 11362, "highest_polar_longitudinal_frequency_cm-1": 1401, "lines": [{"frequency_cm-1": 75, "symmetry": "Au (∥ c)", "relative_intensity": 2, "raman_active": false, "kinetic_energy": "O 47%, Ba 44%"}, {"frequency_cm-1": 93, "symmetry": "Eu (⊥ c)", "relative_intensity": 2, "raman_active": false, "kinetic_energy": "Ba 58%, O 21%, Zr 17%"}, {"frequency_cm-1": 138, "symmetry": "Eg", "relative_intensity": null, "raman_active": true, "kinetic_energy": "O 90%", "motion": "shifts BO₃ groups"}, {"frequency_cm-1": 149, "symmetry": "Ag", "relative_intensity": null, "raman_active": true, "kinetic_energy": "O 97%", "motion": "turns BO₃ groups"}, {"frequency_cm-1": 192, "symmetry": "Au (∥ c)", "relative_intensity": 0, "raman_active": false, "kinetic_energy": "O 75%, Ba 15%", "motion": "turns BO₃ groups"}, {"frequency_cm-1": 212, "symmetry": "Eu (⊥ c)", "relative_intensity": 2, "raman_active": false, "kinetic_energy": "O 80%, Zr 17%", "motion": "turns BO₃ groups"}, {"frequency_cm-1": 307, "symmetry": "Eu (⊥ c)", "relative_intensity": 32, "raman_active": false, "kinetic_energy": "O 61%, Zr 37%", "motion": "stretches Zr–O"}, {"frequency_cm-1": 334, "symmetry": "Au (∥ c)", "relative_intensity": 8, "raman_active": false, "kinetic_energy": "Zr 59%, O 32%"}, {"frequency_cm-1": 369, "symmetry": "Eg", "relative_intensity": null, "raman_active": true, "kinetic_energy": "O 96%", "motion": "turns BO₃ groups"}, {"frequency_cm-1": 377, "symmetry": "Ag", "relative_intensity": null, "raman_active": true, "kinetic_energy": "O 75%, B 25%", "motion": "shifts BO₃ groups"}, {"frequency_cm-1": 607, "symmetry": "Eu (⊥ c)", "relative_intensity": 2, "raman_active": false, "kinetic_energy": "O 86%", "motion": "bends BO₃ groups"}, {"frequency_cm-1": 624, "symmetry": "Eg", "relative_intensity": null, "raman_active": true, "kinetic_energy": "O 88%", "motion": "bends BO₃ groups"}, {"frequency_cm-1": 719, "symmetry": "Au (∥ c)", "relative_intensity": 5, "raman_active": false, "kinetic_energy": "B 81%, O 19%", "motion": "bends BO₃ groups"}, {"frequency_cm-1": 741, "symmetry": "Ag", "relative_intensity": null, "raman_active": true, "kinetic_energy": "B 72%, O 28%", "motion": "bends BO₃ groups"}, {"frequency_cm-1": 993, "symmetry": "Au (∥ c)", "relative_intensity": 2, "raman_active": false, "kinetic_energy": "O 99%", "motion": "stretches B–O symmetrically"}, {"frequency_cm-1": 1022, "symmetry": "Ag", "relative_intensity": null, "raman_active": true, "kinetic_energy": "O 100%", "motion": "stretches B–O symmetrically"}, {"frequency_cm-1": 1232, "symmetry": "Eu (⊥ c)", "relative_intensity": 100, "raman_active": false, "kinetic_energy": "B 76%, O 24%", "motion": "stretches B–O antisymmetrically"}, {"frequency_cm-1": 1254, "symmetry": "Eg", "relative_intensity": null, "raman_active": true, "kinetic_energy": "B 74%, O 26%", "motion": "stretches B–O antisymmetrically"}]}, "ground_state": {"method": "r²SCAN", "program": "dft", "energy_above_hull_meV_per_atom": 0, "magnetic_order": "none"}, "notes_on_the_results": {"notes": ["The Born charges, as means over directions and each element's atoms, are 2.76 for Ba, 5.24 for Zr, 2.43 for B and −2.15 for O. A line's dipole needn't follow from the mean Born charges, since their principal values run from 0.60 to 3.35 for B and from −3.53 to −1.15 for O."]}, "run_times": {"this_property": ["r²SCAN DFPT Γ-point phonons, permittivity and Born charges with their ground state (10 atoms, 81 k-points, further k-points of its own for the field's response): 11 s on 16 vCPUs (AMD EPYC)."]}}